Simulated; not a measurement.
{"formula": "Sc4Cr2Al3C3", "space_group": "C2/c", "property": "electric field gradients and quadrupole couplings", "method": {"name": "r²SCAN", "program": "dft", "known_error": "In our tests on 74 crystals, none a known magnet or with a U, 83 quadrupole couplings lay typically 10% from the measured ones, but small ones can be far off, and in four salts with nearly degenerate d orbitals Fe's Mössbauer splittings were mostly 1.6 to 3 times too large."}, "notes": ["The gradients are for atoms at rest. Vzz is the tensor's principal value of largest size. A coupling is the size of eQVzz/h, for the isotope's tabulated quadrupole moment Q (Stone, IAEA, INDC(NDS)-0833, 2021). A site's number counts its element's sites in the structure's order.", "The gradients are those of the magnetic state, whose order, uneven filling of the orbitals or slight distortion can give a site a gradient or an asymmetry that the structure's symmetry forbids. Where it makes a site's atoms differ, the largest is given. An NQR line leaves out the hyperfine field of that order, which would split it.", "The remaining notes are on the crystal's structure and ground state.", "r²SCAN puts the magnetic metals Cr, Fe and Co too low in energy beside many of their compounds, so one that has been made can seem unstable, most of all where that element is among its competing phases.", "r²SCAN can give a metal moments that are too large, or that the real one lacks, and can choose the wrong order."], "caution": "Some of these results are doubtful; see the notes after them.", "values": {"sites": {"Sc1": {"Vzz_1e21_V_per_m2": 1.27, "asymmetry": 0.46, "isotope": "45Sc", "quadrupole_coupling_size_MHz": 6.78, "highest_NQR_line_MHz": 1.42}, "Sc2": {"Vzz_1e21_V_per_m2": 1.01, "asymmetry": 0.77, "isotope": "45Sc", "quadrupole_coupling_size_MHz": 5.39, "highest_NQR_line_MHz": 1.08}, "Cr": {"Vzz_1e21_V_per_m2": 3.76, "asymmetry": 0.96, "isotope": "53Cr", "quadrupole_coupling_size_MHz": 13.6, "highest_NQR_line_MHz": 7.79}, "Al1": {"Vzz_1e21_V_per_m2": -3.58, "asymmetry": 0.87, "Vzz_axis": "at 89° to its shortest bond (to Al)", "isotope": "27Al", "quadrupole_coupling_size_MHz": 12.7, "highest_NQR_line_MHz": 3.43}, "Al2": {"Vzz_1e21_V_per_m2": -3.62, "asymmetry": 0.79, "Vzz_axis": "at 89° to its shortest bond (to Al)", "isotope": "27Al", "quadrupole_coupling_size_MHz": 12.8, "highest_NQR_line_MHz": 3.51}, "C1": {"Vzz_1e21_V_per_m2": 0.68, "asymmetry": 0.84}, "C2": {"Vzz_1e21_V_per_m2": 0.56, "asymmetry": 0.58}}}, "structure": {"cell": {"a": 9.437, "b": 5.5, "c": 14.023, "beta": 103.43}, "sites": [["Sc", "8f", 0.1141, 0.0728, 0.0927], ["Sc", "8f", 0.2136, 0.0904, 0.4073], ["Cr", "8f", 0.0635, 0.4112, 0.9285], ["Al", "4e", 0, 0.8581, 0.25], ["Al", "8f", 0.1398, 0.444, 0.2477], ["C", "4c", 0.25, 0.25, 0], ["C", "8f", 0.0761, 0.2715, 0.4999]], "relaxed_in": "r²SCAN", "starting_structure": "a calculated one from the Open Quantum Materials Database"}, "ground_state": {"method": "r²SCAN", "program": "dft", "energy_above_hull_meV_per_atom": 126, "magnetic_order": "antiferromagnetic"}, "notes_on_the_results": {"notes": ["By Löwdin's projections, Al1's p orbital along the axis of Vzz holds 0.99 electrons, and the two across it 0.70 each on average; Al2's p orbital along the axis of Vzz holds 0.99 electrons, and the two across it 0.70 each on average. These counts move charge from anions to cations, so they compare only between sites with like neighbours, and to about 0.03 electron. In our tests such counts followed large changes of a gradient, but not always those of about 10%.", "At Sc1, Sc2, Cr, C1 and C2, a coarser mesh of k-points may change the gradient by up to a quarter, or by 0.04 × 10²¹ V/m² where it is small.", "Where the asymmetry is near 1, Vzz's sign and axis say little."]}, "run_times": {"this_property": ["r²SCAN single point with electric field gradients, 2 runs (48 atoms, spin-polarised): 4.1 min (80 k-points) and 7.8 min (144 k-points) on 16 vCPUs (Intel Xeon).", "r²SCAN single point (48 atoms, 144 k-points, spin-polarised): 8.4 min on 16 vCPUs (Intel Xeon).", "Together these used 5.4 vCPU-hours."]}}